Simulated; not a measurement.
{"formula": "YPdCuZn", "space_group": "R3m", "property": "relaxed structure and formation energy", "method": {"name": "r²SCAN", "program": "dft", "known_error": "On alloys and other crystals with few anions or none in our tests, it missed measured formation enthalpies by 0.05 eV per atom and volumes by 1.5% on average. Its competing phases and elements may have used any of our builds. Put on one zero, their energies agreed within 0.13 meV per atom in nine of ten, but about one magnetic run in fifty ended in another state."}, "notes": ["A learned potential took the relaxation's first steps, and DFT finished it. No distortion of lower symmetry was looked for, except any that an order of spins or orbitals brings, so the crystal may be unstable against one.", "The hull is built from a list of measured and predicted phases of these elements, in the same method. Most of those were relaxed by a learned potential and then loosely by DFT, which in a few left the potential's cell as it was.", "In our tests the cohesive energies of 22 transition metals missed by 0.4 eV per atom on average, and a compound carries its elements' errors in proportion.", "The states at the Fermi level are averaged over about 0.1 eV.", "The formation energy is relative to hcp Y (ferromagnetic in r²SCAN, unlike the real metal; the moments lower that metal by about 40 meV per Y atom), fcc Pd (ferromagnetic in r²SCAN, unlike the real metal; the moments lower that metal by about 10 meV per Pd atom), fcc Cu and hcp Zn.", "Our list of phases has no other structure of this formula, so none was compared."], "values": {"formation_energy_eV_per_atom": -0.509, "energy_above_hull_meV_per_atom": 78, "cohesive_energy_eV_per_atom": 3.91, "band_gap_eV": 0.0, "states_at_fermi_level_per_eV_per_atom": 0.51, "unenhanced_sommerfeld_coefficient_mJ_per_K2_per_mol_of_atoms": 1.2, "density_g_per_cm3": 7.45, "volume_Å3_per_atom": 18.07, "magnetic_order": "none", "dimensions_of_bonding": 3, "is_polar": true, "nearest_neighbours_Å": {"Cu–Zn": 2.52, "Pd–Zn": 2.58, "Y–Cu": 2.82}, "neighbours": {"Y": "4 Cu (1 at 2.82 and 3 at 3.01 Å), 4 Pd (1 at 2.88 and 3 at 2.98 Å) and 6 Zn (3 at 3.29 and 3 at 3.42 Å)", "Pd": "3 Zn at 2.58 Å, 3 Cu at 2.74 Å and 4 Y (1 at 2.88 and 3 at 2.98 Å)", "Cu": "3 Zn at 2.52 Å, 3 Pd at 2.74 Å and 4 Y (1 at 2.82 and 3 at 3.01 Å)", "Zn": "3 Cu at 2.52 Å, 3 Pd at 2.58 Å and 6 Y (3 at 3.29 and 3 at 3.42 Å)"}, "lowest_mixture_of_other_formulas": [{"formula": "YPdZn", "space_group": "Pnma", "share_of_atoms": 0.5, "formation_energy_eV_per_atom": -0.771, "structure_is_from": "the Materials Project"}, {"formula": "YCu5", "space_group": "P6/mmm", "share_of_atoms": 0.167, "formation_energy_eV_per_atom": -0.194, "structure_is_from": "the Materials Project"}, {"formula": "YPdCu4", "space_group": "F-43m", "share_of_atoms": 0.167, "formation_energy_eV_per_atom": -0.35, "structure_is_by_analogy": true}, {"formula": "YPd2Zn3", "space_group": "P6/mmm", "share_of_atoms": 0.167, "formation_energy_eV_per_atom": -0.668, "structure_is_by_analogy": true}], "energy_above_that_mixture_meV_per_atom": 78}, "structure": {"cell": {"a": 4.296, "c": 13.568}, "sites": [["Y", "3a", 0, 0, 0], ["Pd", "3a", 0, 0, 0.2119], ["Cu", "3a", 0, 0, 0.7924], ["Zn", "3a", 0, 0, 0.4932]], "relaxed_in": "r²SCAN", "before_relaxation": {"source": "a calculated one from the Alexandria database", "space_group": "R3m", "cell": {"a": 4.366, "c": 13.468}, "sites": [["Y", "3a", 0, 0, 0], ["Pd", "3a", 0, 0, 0.2145], ["Cu", "3a", 0, 0, 0.7897], ["Zn", "3a", 0, 0, 0.4942]]}}, "notes_on_the_results": {"notes": ["No lower state came from starting with parallel or opposed spins."]}, "run_times": {"relaxation_and_ground_state": ["The learned potential PET-MAD, first guess at the structure, which DFT may not use (4 atoms): 11 s on 4 vCPUs (AMD EPYC).", "r²SCAN single point, 9 runs: from 9 s (4 atoms, 8×8×8 k-mesh, light settings) to 50 s (8 atoms, 256 k-points, spin-polarised, light settings) on 4 vCPUs (Intel Xeon), summing to 3.3 min.", "r²SCAN relaxation (4 atoms, 675 k-points, 5 steps): 22 s on 4 vCPUs (Intel Xeon).", "r²SCAN relaxation (4 atoms, 3,125 k-points, 5 steps): 20 s on 16 vCPUs (Intel Xeon).", "r²SCAN single point with band energies (4 atoms, 675 k-points, bands at 292 k-points): 29 s on 4 vCPUs (Intel Xeon).", "Together these used 23 vCPU-minutes."]}}